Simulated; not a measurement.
{"formula": "Bi2NiGaO6", "space_group": "R3", "property": "lattice thermal conductivity", "of": {"temperature_K": 300}, "method": {"name": "the phonons' Boltzmann equation with three-phonon, four-phonon and isotope scattering but none by spins, and wave-like tunnelling between branches, on forces from r²SCAN+U", "program": "The DFT code, phono3py 4.13 and FourPhonon 1.3, with our own scripts for the force constants", "known_error": "In our test of r²SCAN near 300 K on 44 crystals that are bonded in three dimensions, it lay typically 13% above single crystals' measured values and 50% above polycrystals', and one in ten was off by a factor of 2. None of those was a metal or a magnet, or held hydrogen."}, "notes": ["The crystal is taken as perfectly ordered, and any mixing of its elements on one kind of site, as in a solid solution, would usually lower the conductivity, and greatly if their masses differ widely.", "The conductivity is a mean over directions, for the perfect lattice as it is at 0 K, whether or not that survives to this temperature.", "The force constants were fitted to the forces in 70 randomly displaced supercells, with Born charges found by perturbation theory with PBEsol+U, on the crystal as relaxed in that, with a U of 6.2 eV on Ni.", "The strongest bonds set the cubic forces' share, which says little of a loosely held atom.", "The carriers' medians are weighted by the heat that each mode carries, and that of the free path needn't be the product of the other two. These medians follow whichever modes still carry the heat, so more scattering can raise them.", "Branches are counted from the lowest at each wavevector.", "The phonons' mesh has 729 wavevectors, and a listed mode's share of the heat is that of all its equivalent wavevectors together. The modes nearest Γ also stand for the longer waves that the mesh misses, so their shares, and those of the lowest frequencies, depend on the mesh.", "Tunnelling between branches is in the conductivity, and is left out of the shares of the heat and of the medians.", "An element's sites are numbered in the order in which the structure lists them.", "The heat capacity and the diffusivity too are the vibrations' alone.", "Wavevectors q are in the reciprocal axes of the conventional cell.", "The vibrations are calculated without spin–orbit coupling, which can shift them with such heavy atoms.", "The remaining notes are on the crystal's structure and ground state.", "In our tests on oxides of divalent Mn or Ni, the gap in r²SCAN with a U was mostly too narrow, by up to 1.8 eV.", "r²SCAN+U can choose the wrong magnetic order, or give one to a crystal that really has none."], "caution": "The crystal's structure or ground state is in some doubt; see the notes after the results.", "structure": {"cell": {"a": 5.507, "c": 13.96}, "sites": [["Bi", "3a", 0, 0, 0], ["Bi", "3a", 0, 0, 0.4935], ["Ni", "3a", 0, 0, 0.216], ["Ga", "3a", 0, 0, 0.7169], ["O", "9b", 0.0813, 0.7203, 0.2852], ["O", "9b", 0.0963, 0.3469, 0.7818]], "relaxed_in": "r²SCAN+U (U = 2.4 eV on Ni)", "starting_structure": "a calculated one from the Alexandria database"}, "values": {"conductivity_W_per_m_K": 4.5, "conductivity_by_axis_W_per_m_K": {"a": 4.5, "b": 4.5, "c": 4.3}, "isotopically_pure_conductivity_W_per_m_K": 4.5, "conductivity_in_100_nm_grains_W_per_m_K": 2.8, "conductivity_by_axis_within_one_100_nm_grain_W_per_m_K": {"a": 2.9, "b": 2.9, "c": 2.6}, "frequency_below_which_heat_is_carried_in_100_nm_grains_cm-1": {"50%": 54, "90%": 189}, "percent_of_heat_by_the_lowest_three_branches_in_100_nm_grains": 79, "lattice_thermal_diffusivity_mm2_per_s": 1.6, "isochoric_heat_capacity_MJ_per_m3_K": 2.81, "heat_carriers": {"median_free_path_nm": 59, "median_speed_km_per_s": 2.4, "median_lifetime_ps": 21, "percent_of_heat_capacity_that_carries_half_the_heat": 0.37}, "frequency_below_which_heat_is_carried_cm-1": {"50%": 43, "90%": 106}, "percent_of_heat_by_frequency_cm-1": {"0 to 25": 10, "25 to 50": 45, "50 to 75": 30, "75 to 100": 5, "100 to 125": 3, "125 to 150": 0, "150 to 175": 1, "175 to 200": 1, "200 to 225": 1, "over 225": 4}, "percent_of_heat_by_branch": {"1": 21, "2": 32, "3": 34, "4": 1, "5": 1, "6": 2, "7 to 30": 8}, "modes_that_carry_the_most_heat": [{"branch": 3, "at": "q = (1/9, 0, 0)", "equivalent_wavevectors": 6, "frequency_cm-1": 41, "speed_km_per_s": 5.0, "lifetime_ps": 34, "percent_of_heat": 10.3}, {"branch": 3, "at": "q = (0, 0, 1/3)", "equivalent_wavevectors": 2, "frequency_cm-1": 35, "speed_km_per_s": 4.2, "lifetime_ps": 73, "percent_of_heat": 6.0}, {"branch": 2, "at": "q = (1/9, 0, 0)", "equivalent_wavevectors": 6, "frequency_cm-1": 21, "speed_km_per_s": 2.7, "lifetime_ps": 55, "percent_of_heat": 4.8}, {"branch": 3, "at": "q = (1/9, 0, 1/3)", "equivalent_wavevectors": 6, "frequency_cm-1": 53, "speed_km_per_s": 4.3, "lifetime_ps": 21, "percent_of_heat": 4.2}, {"branch": 2, "at": "q = (0, 1/9, 1/3)", "equivalent_wavevectors": 6, "frequency_cm-1": 30, "speed_km_per_s": 2.6, "lifetime_ps": 55, "percent_of_heat": 4.0}, {"branch": 2, "at": "q = (1/9, 0, 1/3)", "equivalent_wavevectors": 6, "frequency_cm-1": 29, "speed_km_per_s": 2.5, "lifetime_ps": 56, "percent_of_heat": 3.8}, {"branch": 1, "at": "q = (1/9, 0, 0)", "equivalent_wavevectors": 6, "frequency_cm-1": 19, "speed_km_per_s": 2.5, "lifetime_ps": 49, "percent_of_heat": 3.6}, {"branch": 1, "at": "q = (0, 1/9, 1/3)", "equivalent_wavevectors": 6, "frequency_cm-1": 29, "speed_km_per_s": 2.5, "lifetime_ps": 51, "percent_of_heat": 3.4}], "heat_capacity_weighted_anharmonic_linewidth_percent_of_frequency": 3.6, "cubic_forces_at_classical_thermal_displacements_percent_of_harmonic": 17, "four_phonon_percent_of_heat_carrying_phonons_scattering": 6, "tunnelling_percent_of_conductivity": 10}, "ground_state": {"method": "r²SCAN+U", "program": "dft", "energy_above_hull_meV_per_atom": 91, "magnetic_order": "antiferromagnetic", "kind_of_order_is_decided_in_this_method": false}, "notes_on_the_results": {"notes": ["The forces are those of the antiferromagnetic state that was calculated, at 0 K. Its spins or orbitals then have less symmetry than the crystal, so the fit averages the force constants over their domains, and misses the harmonic forces by 3.5%. Heat that the spins carry is left out, and so is their scattering of phonons. That scattering would lower the lattice's part, above all where the spins are disordered. In our test at 300 K, MnF₂, MnO and MnTe, and NiO and Fe₂O₃ with a U, came out at 0.7 to 1.4 times their measured conductivities, but Cr₂O₃ at 3.4 times.", "The conductivity would be 5% higher without four-phonon scattering, and unchanged in the relaxation-time approximation.", "Our own correction for the longest sound waves, which phono3py's mesh samples poorly, gives 17% of the conductivity.", "The grains' walls are taken to scatter every phonon. The conductivity in grains includes 0.45 W/(m K) of tunnelling, which was calculated again with the walls' scattering added to the modes' widths. The values by axis within one grain include tunnelling.", "Tunnelling isn't calculated again for the mean values without four-phonon scattering and with one isotope of each element, but is held at 0.45 W/(m K).", "By the fitted force constants, the lowest optical mode at Γ is 102 cm⁻¹, moving the atoms mostly perpendicular to c, with 85% of its kinetic energy on Bi (57% on Bi2 and 27% on Bi1); and the lowest mode of the waves that double the cell, at q = (1/2, 0, 1/2), is 60 cm⁻¹, with 70% of its kinetic energy on Bi (37% on Bi2 and 33% on Bi1) and 17% on O (13% on O2). A mode can be low because its atoms are heavy, so these shares needn't show which atom is held most loosely.", "A separate calculation of its harmonic spectrum, by frozen waves, found no imaginary mode at its own wavevectors.", "The remaining notes are on the crystal's structure and ground state.", "The magnetic order is undecided, since the states that were compared may fill their orbitals differently."]}, "run_times": {"this_property": ["Drawing of randomly displaced supercells: 2 s on 4 vCPUs (AMD EPYC).", "r²SCAN+U single point, 74 runs (spin-polarised): from 70 s (60 atoms, 3×3×3 k-mesh) to 7.4 min (100 atoms, 48 k-points) on 16 vCPUs (AMD EPYC), summing to 3.5 h.", "PBEsol+U single point, 4 runs (20 atoms, spin-polarised): from 13 s (24 k-points, light settings) to 30 s (32 k-points) on 4 vCPUs (AMD EPYC), summing to 83 s.", "PBEsol+U single point, 2 runs (20 atoms, spin-polarised): 32 s (192 k-points) and 37 s (168 k-points) on 16 vCPUs (AMD EPYC).", "PBEsol+U search for the lowest filling of the orbitals, 2 runs (20 atoms, 12 k-points, spin-polarised, light settings): 17 to 20 s each on 4 vCPUs (AMD EPYC).", "PBEsol+U relaxation (20 atoms, 90 k-points, spin-polarised, 7 steps): 54 s on 16 vCPUs (AMD EPYC).", "PBEsol+U single point with band energies, 2 runs (20 atoms, 168 k-points, spin-polarised): 47 s (bands at 74 k-points) and 78 s (bands at 286 k-points) on 16 vCPUs (AMD EPYC).", "PBEsol+U DFPT permittivity and Born charges with their ground state (20 atoms, 168 k-points, further k-points of its own for the field's response, spin-polarised): 9.5 min on 16 vCPUs (AMD EPYC).", "phono3py and FourPhonon, phonon Boltzmann transport with three-phonon scattering and randomly sampled four-phonon processes, after a fit of force constants to given forces (10 atoms, 729 three-phonon q-points): 4.8 min on 16 vCPUs (AMD EPYC).", "Together these used 61 vCPU-hours."]}}